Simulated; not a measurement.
{"formula": "InMo6Se4S4", "space_group": "P1", "property": "relaxed structure and formation energy", "method": {"name": "r²SCAN", "program": "dft", "known_error": "On compounds other than oxides and halides in our tests, it missed measured formation enthalpies by 0.06 eV per atom and volumes by 1.6% on average. Its competing phases and elements may have used any of our builds. Put on one zero, their energies agreed within 0.13 meV per atom in nine of ten, but about one magnetic run in fifty ended in another state."}, "notes": ["A learned potential took the relaxation's first steps, and DFT finished it. No distortion of lower symmetry was looked for, except any that an order of spins or orbitals brings, so the crystal may be unstable against one.", "The hull is built from a list of measured and predicted phases of these elements, in the same method. Most of those were relaxed by a learned potential and then loosely by DFT, which in a few left the potential's cell as it was.", "In our tests the cohesive energies of 22 transition metals missed by 0.4 eV per atom on average, and a compound carries its elements' errors in proportion.", "The states at the Fermi level are averaged over about 0.1 eV.", "A label such as Mo1 counts that element's sites, in the structure's order."], "caution": "Some of these results are doubtful; see the notes after them.", "values": {"formation_energy_eV_per_atom": -0.694, "energy_above_hull_meV_per_atom": 15, "cohesive_energy_eV_per_atom": 4.57, "band_gap_eV": 0.0, "states_at_fermi_level_per_eV_per_atom": 0.5, "unenhanced_sommerfeld_coefficient_mJ_per_K2_per_mol_of_atoms": 1.18, "density_g_per_cm3": 6.24, "volume_Å3_per_atom": 20.13, "magnetic_order": "none", "dimensions_of_bonding": 3, "is_polar": true, "nearest_neighbours_Å": {"Mo–S": 2.41, "Mo–Se": 2.53, "In–S": 2.59}, "neighbours": {"In": "3 S (1 at 2.59, 1 at 2.60 and 1 at 2.64 Å) and 2 Se at 2.88 and 2.89 Å [distorted InS₃Se₂ square pyramid]", "Mo1": "3 S (1 at 2.41, 1 at 2.45 and 1 at 2.61 Å), 2 Se at 2.63 and 2.64 Å and 4 Mo (1 at 2.66, 2 at 2.68 and 1 at 2.70 Å)", "Mo2, Mo3 and Mo6": "2 S at 2.42 to 2.59 Å, 3 Se at 2.53 to 2.70 Å and 4 Mo at 2.65 to 2.73 Å", "Mo4": "2 S at 2.41 and 2.44 Å, 3 Se (1 at 2.57, 1 at 2.67 and 1 at 2.69 Å) and 4 Mo at 2.68 to 2.71 Å", "Mo5": "3 S (2 at 2.45 and 1 at 2.48 Å), 2 Se at 2.57 and 2.68 Å and 4 Mo (1 at 2.65, 1 at 2.66 and 2 at 2.68 Å)", "Se1": "4 Mo (2 at 2.53, 1 at 2.62 and 1 at 2.63 Å)", "Se2 and Se4": "4 Mo at 2.56 to 2.70 Å and 1 In at 2.88 to 2.89 Å", "Se3": "4 Mo (2 at 2.56, 1 at 2.64 and 1 at 2.69 Å)", "S1 and S3": "3 Mo at 2.41 to 2.45 Å and 1 In at 2.59 to 2.60 Å", "S2": "4 Mo (2 at 2.45, 1 at 2.47 and 1 at 2.59 Å)", "S4": "4 Mo at 2.44 to 2.61 Å and 1 In at 2.64 Å"}, "shortest_distances_of_other_pairs_Å": {"In–Mo": 3.71}, "lowest_mixture_of_other_formulas": [{"formula": "InMo3Se3", "space_group": "P6_3/m", "share_of_atoms": 0.467, "formation_energy_eV_per_atom": -0.52, "structure_is_from": "the Materials Project"}, {"formula": "MoS2", "space_group": "P6_3/mmc", "share_of_atoms": 0.35, "formation_energy_eV_per_atom": -0.977, "structure_is_from": "the Materials Project"}, {"formula": "Mo3Se4S2", "space_group": "Cmcm", "share_of_atoms": 0.15, "formation_energy_eV_per_atom": -0.826, "structure_is_from": "our own calculations"}, {"formula": "Mo", "share_of_atoms": 0.033}], "energy_above_that_mixture_meV_per_atom": 15}, "structure": {"cell": {"a": 6.715, "b": 6.686, "c": 6.783, "alpha": 93.7, "beta": 95.68, "gamma": 92.66}, "sites": [["In", "1a", 0, 0, 0], ["Mo", "1a", 0.2469, 0.6257, 0.3093], ["Mo", "1a", 0.4249, 0.3062, 0.4408], ["Mo", "1a", 0.4707, 0.6658, 0.6602], ["Mo", "1a", 0.5608, 0.487, 0.1328], ["Mo", "1a", 0.5984, 0.8377, 0.3506], ["Mo", "1a", 0.7813, 0.5242, 0.4915], ["Se", "1a", 0.1478, 0.4505, 0.6249], ["Se", "1a", 0.3811, 0.8138, 0.0153], ["Se", "1a", 0.6451, 0.3405, 0.7733], ["Se", "1a", 0.7543, 0.1959, 0.2716], ["S", "1a", 0.2378, 0.3107, 0.1148], ["S", "1a", 0.3034, 0.9463, 0.5069], ["S", "1a", 0.7948, 0.8475, 0.6761], ["S", "1a", 0.8764, 0.6897, 0.186]], "relaxed_in": "r²SCAN", "before_relaxation": {"source": "a calculated one from the Materials Project", "space_group": "P1", "cell": {"a": 6.708, "b": 6.746, "c": 6.802, "alpha": 90.02, "beta": 90.01, "gamma": 90.25}, "sites": [["In", "1a", 0, 0, 0], ["Mo", "1a", 0.2277, 0.5614, 0.4184], ["Mo", "1a", 0.4145, 0.2302, 0.5526], ["Mo", "1a", 0.4413, 0.5867, 0.7614], ["Mo", "1a", 0.5541, 0.4248, 0.2359], ["Mo", "1a", 0.5812, 0.7722, 0.4415], ["Mo", "1a", 0.7653, 0.4485, 0.5801], ["Se", "1a", 0.1195, 0.3767, 0.7481], ["Se", "1a", 0.3736, 0.7536, 0.1201], ["Se", "1a", 0.6181, 0.2551, 0.8761], ["Se", "1a", 0.75, 0.1269, 0.3737], ["S", "1a", 0.239, 0.2495, 0.2475], ["S", "1a", 0.2706, 0.8714, 0.6122], ["S", "1a", 0.7566, 0.7605, 0.7497], ["S", "1a", 0.8676, 0.6199, 0.2738]]}}, "notes_on_the_results": {"notes": ["The crystal's relaxation moved far from the starting structure.", "Through its 2 Se and 3 S, In shares edges with 2 Mo, and corners with 14 Mo. Through its 2 to 3 Se and 2 to 3 S, each Mo shares edges with 0 to 1 In and 5 Mo, and corners with 1 to 4 In and 4 Mo (Mo–S/Se–Mo 127 to 136°).", "The formation energy is relative to tetragonal In, bcc Mo, trigonal Se and orthorhombic S₈.", "No lower state came from starting with parallel or opposed spins."]}, "run_times": {"relaxation_and_ground_state": ["The learned potential PET-MAD, first guess at the structure, which DFT may not use (15 atoms): 12 s on 4 vCPUs (Intel Xeon).", "r²SCAN single point, 13 runs (15 atoms): from 27 s (120 k-points, light settings) to 6.0 min (120 k-points, spin-polarised, light settings) on 4 vCPUs, summing to 28 min.", "r²SCAN relaxation, 2 runs (15 atoms, 128 k-points): 60 s (2 steps) and 5.0 min (12 steps) on 4 vCPUs (Intel Xeon 6975P-C).", "r²SCAN single point with band energies (15 atoms, 150 k-points, bands at 364 k-points): 5.8 min on 4 vCPUs (Intel Xeon Platinum 8175M).", "Together these used 2.6 vCPU-hours."]}}